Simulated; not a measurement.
{"material": "amorphous As₄₁Ge₂₈Te₂₄Se₇", "family": "selector and phase-change alloys", "design": {"base": "As", "second": "Ge", "second_percent": 28, "third": "Se", "third_percent": 7, "fourth": "Te", "fourth_percent": 24}, "nominal_atomic_percent": {"As": 41.0, "Ge": 28.0, "Se": 7.0, "Te": 24.0}, "method": "One cell of this glass, which learned potentials quenched from the melt and DFT then relaxed. One cell's values scatter about the glass's. The melts were cooled under a load, which was chosen to bring six trial glasses near their measured densities. So fast a quench leaves more disorder than a real glass has, and the composition may really crystallise or unmix. VASP then calculated the cells in r²SCAN+rVV10 at one k-point, without spin. A cell counts as relaxed if no force is over 0.15 eV/Å. A learned potential proposes how the ions follow a strain or a field, and directions in which it slides are pinned. That can leave one cell's modulus a fifth too high. The moduli are Voigt's averages, an upper bound. Neighbours are counted within 0.4 Å of the sum of their covalent radii but not across four-membered rings, and their means are over the atoms. The mean bond length averages each kind of bond's median. The formation energy is from the elements' crystals and molecules, whose runs had their own cutoff and k-meshes, with no correction. The electrons' responses are plain r²SCAN's. The spectrum is of independent electrons on a finer mesh, with the empty bands raised by HSE06's shift. Tauc's line is fitted where α is 100,000 to 400,000 per cm. The index is at 1550 nm, from that spectrum alone. The index leaves out the defects' absorption, below the Tauc gap or under 0.25 eV in r²SCAN. A nearly gapless cell's index can be a fifth from the others'.", "check_against_measurements": {"summary": "Against measurements on chalcogenide films and glasses, this method's mean error, and its root-mean-square error in a change, were: density 3% low and 4% (32 cases, and 1 with no value); Young's modulus 14% low and 20% (32 cases); index 7% high and 11% (18 cases); dielectric constant κ 4% high and 24% (8 cases, and 2 with no value); Tauc gap 22% low and 29% (27 cases). Over amorphous materials of all sorts, they were 1% high and 2% for 50 bond lengths, and 1% high and 13% for 53 coordination numbers. Between like materials the Tauc gap did no better than predicting no change. There were too few cases to judge dielectric constant κ. No formation energy or thermal conductivity was compared.", "properties": {"density": {"bar": "met", "least_change_taken_as_resolved": "10%"}, "Young's modulus": {"bar": "missed, with an error in a change of 20%, against a bar of 13% and 44% for predicting no change", "least_change_taken_as_resolved": "22%"}, "refractive index": {"bar": "missed, with an error in a change of 11%, against a bar of 3.5% and 22% for predicting no change", "least_change_taken_as_resolved": "13%"}, "mean bond length": {"bar": "missed, with an error in a change of 2.7% among films, against a bar of 2% and 22% for predicting no change", "least_change_taken_as_resolved": "4%"}, "mean coordination number": {"bar": "missed, with an error in a change of 13% (15% among films), against a bar of 10% and 69% for predicting no change", "least_change_taken_as_resolved": "17%"}}, "failed": {"Tauc gap, between like materials": "an error in a change of 29%, against a bar of 9% and 24% for predicting no change"}}, "atoms_in_the_cell": {"As": 42, "Ge": 29, "Se": 7, "Te": 25}, "density_g_per_cm3": 5.111, "youngs_modulus_gpa": 28.364, "mean_coordination": 2.971, "mean_bond_length_angstrom": 2.544, "formation_energy_ev_per_atom": 0.07, "refractive_index": 4.289, "tauc_gap_ev": 0.603, "bulk_modulus_gpa": 22.198, "shear_modulus_gpa": 11.019, "hse06_gap_between_levels_at_gamma_ev": 0.901, "failures": ["It gave no response to a field. The electrons didn't reach self-consistency."], "structure_from_the_learned_potential": {"cubic_cell_side_angstrom": 14.281, "positions_angstrom": {"As": [[7.7, 7.222, 5.892], [4.006, 12.185, 11.757], [1.931, 11.29, 9.35], [3.081, 12.107, 7.318], [4.933, 6.36, 13.616], [13.447, 7.549, 3.941], [1.806, 6.672, 12.09], [1.007, 13.715, 12.936], [1.725, 5.134, 3.9], [13.988, 9.869, 12.101], [2.884, 1.082, 13.126], [13.503, 2.199, 10.324], [13.26, 6.957, 1.494], [13.046, 7.594, 12.103], [7.781, 10.026, 7.95], [11.596, 8.719, 1.061], [2.458, 0.241, 7.404], [0.58, 0.278, 10.677], [2.093, 9.153, 11.982], [12.167, 2.102, 12.318], [11.373, 5.421, 1.853], [0.921, 2.988, 0.716], [4.982, 12.323, 14.074], [1.623, 1.75, 2.77], [6.532, 7.886, 8.02], [6.868, 0.412, 3.215], [10.26, 1.881, 3.728], [5.179, 4.92, 5.824], [2.249, 13.823, 1.875], [4.513, 0.304, 11.385], [11.651, 13.098, 6.288], [9.78, 12.101, 3.148], [3.092, 3.648, 5.342], [4.277, 0.248, 0.685], [14.273, 12.795, 9.122], [10.821, 7.859, 13.143], [2.612, 6.523, 0.213], [5.895, 11.264, 10.435], [1.437, 7.382, 4.838], [3.88, 2.661, 3.203], [4.123, 6.701, 11.22], [9.38, 12.667, 5.496]], "Ge": [[6.639, 8.4, 4.003], [12.615, 11.699, 10.676], [0.8, 7.324, 7.27], [13.808, 4.112, 4.478], [9.04, 3.679, 10.845], [12.183, 7.568, 9.811], [7.349, 12.287, 2.734], [8.529, 0.673, 4.98], [12.425, 14.066, 1.169], [10.192, 0.048, 2.101], [5.879, 3.074, 7.347], [0.609, 9.763, 7.87], [7.454, 12.289, 0.109], [13.838, 1.157, 13.946], [8.403, 0.557, 8.542], [6.413, 5.732, 1.747], [8.539, 9.244, 10.197], [9.128, 5.355, 4.756], [13.233, 10.279, 0.143], [4.751, 0.903, 6.88], [2.783, 0.88, 9.743], [8.119, 2.246, 6.832], [10.887, 5.426, 13.706], [7.616, 12.611, 11.737], [4.76, 0.656, 4.386], [2.546, 8.989, 0.12], [4.399, 4.282, 11.01], [8.627, 10.065, 13.659], [12.148, 0.78, 4.889]], "Se": [[9.588, 11.084, 11.475], [11.922, 12.226, 14.007], [2.64, 3.293, 9.713], [13.601, 2.329, 6.025], [12.71, 4.463, 12.438], [3.291, 13.091, 3.907], [12.285, 5.844, 5.14]], "Te": [[12.852, 3.247, 2.089], [4.895, 3.717, 13.486], [13.6, 5.698, 8.689], [6.202, 10.854, 4.677], [8.586, 4.286, 13.422], [9.61, 8.938, 6.336], [1.07, 11.1, 5.718], [8.574, 0.936, 11.081], [4.749, 9.955, 1.131], [12.316, 9.949, 8.552], [3.118, 6.43, 8.057], [8.271, 7.711, 2.113], [4.269, 8.836, 7.14], [9.86, 4.081, 7.072], [8.516, 0.434, 0.135], [6.33, 13.32, 7.904], [0.94, 10.205, 1.777], [6.56, 9.118, 12.029], [12.603, 9.864, 4.486], [4.504, 7.225, 3.061], [10.844, 13.872, 8.646], [6.904, 3.981, 3.991], [6.635, 4.374, 9.603], [9.656, 6.846, 9.949], [13.536, 13.371, 3.389]]}}, "structure_relaxed_by_dft": {"cubic_cell_side_angstrom": 14.297, "positions_angstrom": {"As": [[7.669, 7.09, 6.002], [3.45, 12.091, 11.434], [1.927, 11.603, 9.501], [3.14, 12.225, 7.468], [4.831, 6.374, 13.695], [13.365, 7.47, 3.868], [1.702, 6.493, 12.18], [1.104, 13.879, 13.041], [1.675, 4.955, 3.715], [14.076, 9.824, 12.035], [3.074, 1.149, 13.046], [13.274, 2.321, 10.593], [12.714, 6.914, 1.5], [13.08, 7.592, 12.157], [7.816, 10.148, 7.795], [11.632, 9.059, 1.017], [2.444, 0.312, 7.304], [0.452, 0.444, 10.822], [2.091, 8.943, 11.783], [12.043, 2.173, 12.638], [10.457, 5.907, 1.977], [0.922, 3.013, 0.946], [5.337, 12.398, 13.873], [1.705, 1.553, 2.822], [6.512, 8.029, 8.047], [6.98, 0.287, 3.294], [10.422, 1.763, 3.784], [5.186, 4.918, 5.659], [2.488, 13.743, 1.765], [4.342, 0.148, 11.151], [11.757, 13.107, 6.494], [10.004, 11.996, 3.337], [3.096, 3.622, 5.29], [4.497, 0.268, 0.574], [14.148, 12.903, 9.374], [10.849, 8.24, 13.071], [2.549, 6.683, 0.291], [5.416, 11.066, 10.258], [1.416, 7.213, 4.559], [3.966, 2.492, 3.26], [4.038, 6.313, 11.326], [9.508, 12.646, 5.653]], "Ge": [[6.832, 8.16, 3.915], [12.498, 11.44, 10.726], [0.698, 7.135, 7.049], [13.771, 4.037, 4.452], [8.891, 3.972, 10.599], [12.288, 7.446, 9.824], [7.582, 12.202, 2.915], [8.654, 0.614, 5.048], [12.648, 14.012, 1.306], [10.386, 14.195, 2.197], [5.95, 3.12, 7.234], [0.96, 9.38, 8.205], [7.624, 12.177, 0.44], [13.906, 1.226, 14.121], [8.458, 0.632, 8.662], [6.561, 5.559, 1.621], [8.583, 9.544, 10.1], [9.142, 5.308, 4.865], [13.441, 10.376, 0.068], [4.797, 0.916, 6.919], [2.571, 1.038, 9.632], [8.192, 2.227, 6.851], [10.434, 5.812, 13.747], [6.724, 12.838, 11.515], [4.849, 0.502, 4.455], [2.663, 9.101, 14.202], [4.401, 3.806, 11.195], [8.575, 10.191, 13.375], [12.283, 0.697, 5.001]], "Se": [[9.24, 11.567, 11.341], [12.166, 12.342, 13.913], [2.562, 3.401, 9.557], [13.732, 2.285, 6.073], [12.352, 4.638, 12.773], [3.49, 12.916, 3.797], [12.302, 5.794, 5.249]], "Te": [[12.818, 3.373, 2.115], [4.864, 3.894, 0.272], [13.746, 5.518, 8.842], [6.219, 10.631, 4.512], [8.195, 4.633, 13.146], [9.584, 8.833, 6.333], [1.216, 10.973, 6.035], [8.516, 1.336, 11.128], [4.91, 10.069, 0.838], [12.538, 9.745, 8.528], [3.179, 6.351, 7.786], [8.866, 8.126, 2.176], [4.243, 8.853, 7.038], [10.048, 3.972, 7.003], [8.83, 0.203, 0.132], [6.386, 13.379, 7.995], [1.157, 10.321, 1.638], [6.506, 9.089, 11.789], [12.739, 9.836, 4.405], [4.672, 7.055, 2.954], [10.93, 14.088, 8.785], [6.968, 3.849, 3.875], [6.415, 4.551, 9.407], [9.678, 7.076, 10.044], [13.713, 13.256, 3.55]]}}, "run_times": ["melt and quench on a learned NEP in LAMMPS, and an anneal on PET-MAD-S 1.6, 6 runs (97 to 103 atoms): 899 to 1,317 s each on 4 vCPUs (AMD EPYC).", "r²SCAN+rVV10 relaxation in VASP, 6 runs (97 to 103 atoms): 510 to 1,717 s each on 16 vCPUs (AMD EPYC).", "r²SCAN response to a field in VASP, 3 runs (97 to 103 atoms): 1,983 to 5,047 s each on 16 vCPUs (AMD EPYC, Intel Xeon).", "r²SCAN+rVV10 force constants in VASP (97 atoms): 632 s on 16 vCPUs (AMD EPYC).", "r²SCAN+rVV10 elastic constants in VASP, 6 runs (97 to 103 atoms): 623 to 1,215 s each on 16 vCPUs (AMD EPYC, Intel Xeon).", "HSE06 levels in VASP, 4 runs (97 to 103 atoms): 201 to 217 s each on 16 vCPUs (AMD EPYC, Intel Xeon).", "r²SCAN optical spectrum in VASP, 4 runs (97 to 103 atoms): 295 to 524 s each on 16 vCPUs (AMD EPYC, Intel Xeon).", "r²SCAN response to a field in VASP, with no result: 3,492 s on 16 vCPUs (Intel Xeon)."]}